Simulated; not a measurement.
{"step": "Co(CO)4* → Co(CO)3* + CO*", "covered_by": "CO*, 4 in the cell, or 3.4 a nm²", "face": "CoSi(100)", "about": "Part of a network of reactions for the thermal atomic layer deposition of CoSi on itself. The slab was cut from the crystal at rev-vdW-DF2's lattice (a = 4.419 Å), and is 7.5 Å thick, with its lowest 50% of atoms held and Co and Si outermost. In rev-vdW-DF2 it had the lowest surface energy, by only 1 to 3%, of 29 endings of 6 low-index faces that aren't polar, each in its smallest cell, at chemical potentials midway between those of the film's equilibria with its two neighbouring solids. In rev-vdW-DF2's tests of this slab with Cl, CO and an adatom, a finer k-mesh than the energies' moved an energy of adsorption by up to 0.008 eV (0.5%), a wider cell (where the site was the same) by 0.005 eV (0.3%), and more held layers by 0.01 eV (0.7%), where the percentages are of those energies' mean size. The clean slab has no moment in rev-vdW-DF2, but r²SCAN+rVV10 has a magnetic state that is 20 meV an atom lower, which isn't used.", "method": "Plane-wave PAW DFT in our DFT code. rev-vdW-DF2 made the structures and vibrations, from starts that learned potentials proposed, and r²SCAN+rVV10, optB88-vdW and RPBE are single points on those structures. optB88-vdW is close kin to rev-vdW-DF2, so their agreement shows little. RPBE has no dispersion, so it binds large fragments too weakly, to the slab and to each other. A star marks what is adsorbed. Energies are electronic, with no zero-point energy unless they say so. PET-MAD ran with D3 dispersion. The slab is Co48Si48, with its lowest 48 atoms held, in a cell of 1.17 nm² by 25 Å, with a dipole correction. Its k-mesh is 2×2 shifted for structures and 3×3 for energies, which are extrapolated from a Gaussian smearing of 0.2 eV. Each energy had a search for lower electronic states. rev-vdW-DF2's also tested for a magnet, and the other methods have spin only where it found one. In a bond or a structure the slab's atoms are marked (s) and the layer's (l), and z is from the slab's highest atom under the layer alone. Atoms count as bonded within 1.22 times the sum of their covalent radii plus 0.1 Å, and hollows of different stacking aren't told apart. Wavenumbers are with the slab held still, so by the reduced mass the stretch of a bond to one of its atoms is too low, by up to about half where that atom is much the lighter. The layer is held still too, so the stretch of a heavy atom's bond to one of its light atoms can be several times too low. The layer's copies are spectators, and whatever the equation names is added to them. Every structure has that same count, which stay whole on the slab but are arranged anew, and its energy is taken against the layer alone, as its own search arranged it, which needn't be the lowest way. What is added can squeeze the spectators into the rest of a small cell, which can cost more than on a wide face at this coverage. Only a metal atom that is added, bare or in a complex, may bond to spectators, and not if one of its ligands is their like. Any other bond to one counts as another species, and so as another step. Whether such a layer would form, or last at a process's temperature, isn't tested here. Each reactant and product is at its lowest found, in a cell of its own with the whole layer. But Co(CO)4* was sought by landing the free molecule, so a lower form may lie behind a barrier. A path may pass through such a form, and the values still count from the given one.", "the_layer_alone_in_rev-vdW-DF2": {"copies_by_their_bonds": {"C to 1 Co": 4}}, "search": "The learned potential PET-MAD began 18 scans and 40 guesses with the bonds half made, tried tops in 96 further arrangements of the spectators, and refined the lowest. DFT tried 4 of its lowest paths, and a lower one may exist. Moves between sites, of the spectators too, are taken to be faster than the step.", "known_errors": ["Against 15 barriers of small molecules on Ru, Rh, Ir and NiAl, derived from measurements (three are those of functionals that match molecular beams, one of them RPBE), the mean absolute error was 0.41 eV (46% of the mean size) in rev-vdW-DF2, 0.50 (55%) in r²SCAN+rVV10, 0.35 (39%) in optB88-vdW and 0.16 (18%) in RPBE. On average rev-vdW-DF2 put the 7 from the gas 0.56 eV (77%) too low, the 5 splittings on the surface 0.29 eV (31%) too low and the 3 recombinations 0.28 eV (22%) too high. In rev-vdW-DF2, 29 differences between them of over 0.2 eV (0.87 on average) were 58% off, and 86% had the right sign. So rev-vdW-DF2 missed our pass mark (0.2 eV and 25%, with differences under 50% off and 85% right in sign). RPBE met it. Trends between faces are barely tested. No measured case had a halogen, a precursor or a large ligand, or was on Mo or a silicide.", "In all 26 whole reactions that were checked against tabulated enthalpies (of metal halides, carbonyls and RuO₄), all four methods put the way from the gaseous precursor to the film too far uphill, by a mean 1.6 to 1.9 eV a molecule (47% to 57% of the mean size). Their spread doesn't show this error, and how it's shared among the steps is unknown.", "That check is of clean faces. Among spectators only two values were checked, water's binding among O on Ru and CO's barrier to burning among O on Rh (with 0.44 of a layer, against the measured 0.5), and the mean absolute error was 0.18 eV (20% of the mean size) in rev-vdW-DF2, 0.33 (37%) in r²SCAN+rVV10, 0.18 (21%) in optB88-vdW and 0.27 (30%) in RPBE. These are too few for a pass.", "A lower arrangement may exist. A fragment that is no step's reactant has seldom had such a start.", "Of 161 random states and tops on covered faces, a search twice as long from another seed found one lower by over 0.1 eV for 29 (18%), by 1.12 eV at most, and only a higher one for 25. It found one for 1 of the 2 that had none.", "In 14 random cases with no spin in the narrower cells, VASP's r²SCAN+rVV10 gave the saddles' heights over their two ends within 0.008 eV of this program's on average (1.0% of their mean size), and 0.04 eV at worst."], "outcome": "On the lowest proposed path DFT couldn't converge this step's saddle, so the barrier is only an estimate, which may be too high or too low. The top is no stationary point: DFT relaxed it with its reacting coordinates held where PET-MAD's path was highest, and with springs on any other bond within the adsorbate that was about to part. ", "top_above_the_free_molecule_eV": {"clean": {"rev-vdW-DF2": -2.81, "r²SCAN+rVV10": -3.01, "optB88-vdW": -2.76, "RPBE": -1.41}}, "entrance": "PET-MAD pressed the molecule through the layer onto the slab and lifted it off in several ways, and DFT relaxed only the highest point of the lowest one or two, with the height of its centre held and springs that keep its bonds from stretching far, which can raise it. A point whose layer then moved by over 0.8 Å is passed over, so the easiest way in may be lower. It lay 3.7 Å from the slab, and at -0.24 eV against the free molecule in rev-vdW-DF2. So no clear barrier over the gas was seen, but the potential may hide one further in. The layer moved by up to 0.4 Å in that relaxation, so a point further in may lie higher.", "in_rev-vdW-DF2": {"apart": {"Co(CO)4*": "Co to 2 Co and 1 Si; C to 1 Co; C to 1 Co and 1 Si; O to 1 Si", "CO*": "C to 1 Co"}, "at_the_top": {"bonds_to_the_slab_Å": {"Co1–Si(s)": [2.36], "Co1–Co(s)": [2.55], "C2–Co(s)": [1.8]}, "own_bonds_Å": {"Co1–C2": 2.19, "C2–O3": 1.17, "Co1–C4": 1.8, "C4–O5": 1.15, "Co1–C6": 1.8, "C6–O7": 1.15, "Co1–C8": 1.75, "C8–O9": 1.15}, "bader_charge_e": -0.39, "bader_charges_e": {"Co1": 0.43, "C2": 0.78, "O3": -1.11, "C4": 0.94, "O5": -1.1, "C6": 0.96, "O7": -1.1, "C8": 0.92, "O9": -1.11}, "work_function_eV": {"the_layer_alone": 5.53, "with_it": 5.76}, "wavenumbers_cm-1": "32 52 54 72 86 92 104 113 118 162 196 334 346 386 404 444 455 466 490 515 526 545 566 1846 1994 2004 2039", "to_the_nearest_spectators_Å": ["O9–C(l) 2.82", "C8–C(l) 3.29", "C6–C(l) 3.30"], "structure_Å": "Co1 0.00 0.00 2.10; C2 0.11 2.13 1.63; O3 0.21 3.03 2.37; C4 -1.52 0.49 2.92; O5 -2.50 0.79 3.45; C6 1.45 0.42 3.08; O7 2.34 0.71 3.74; C8 -0.17 -1.70 2.48; O9 -0.28 -2.76 2.92; Si(s) 0.97 -0.80 0.10; Co(s) -0.05 1.42 -0.02; C(l) 0.06 -5.29 1.74; C(l) -3.36 -2.06 1.76; C(l) 3.31 -1.95 1.74"}}, "notes": ["The clean face's top is no saddle.", "Where a top lies below the reactants or the products, the barrier is only the rise to the higher of those."], "doubts": ["Some of these results are doubtful; see the notes after them."], "notes_on_the_results": {"doubts": ["On PET-MAD 19 of 56 starts of Co(CO)4* broke up, so it may split where it reaches the slab, as most of those starts put it in a ready hole in the layer. Its state is only the lowest that stayed whole."]}, "run_times": ["a search for a fragment's layers with the learned potential PET-MAD (132 atoms): 5,881 s on 16 vCPUs (AMD EPYC).", "anneals by molecular dynamics, and relaxations with a learned potential, and not DFT (104 atoms): 109 s on one shared H100.", "relaxations with a learned potential, and not DFT (104 atoms): 1 s on one shared H100.", "rev-vdW-DF2 relaxation of a slab in our DFT code, 5 runs (104 atoms): 105 to 282 s each on 16 vCPUs (AMD EPYC).", "rev-vdW-DF2 single point on a slab in our DFT code, with a search for lower electronic states, 3 runs (104 to 113 atoms): 33 to 849 s each on 16 vCPUs (AMD EPYC).", "a search for a fragment's poses with the learned potential PET-MAD (105 atoms): 2,610 s on 16 vCPUs (AMD EPYC).", "a search for a step's saddles with the learned potential PET-MAD, 2 runs (105 to 113 atoms): 2,505 to 3,470 s each on 16 vCPUs (AMD EPYC).", "a search for a fragment's poses among spectators with the learned potential PET-MAD (113 atoms): 1,547 s on 16 vCPUs (AMD EPYC).", "rev-vdW-DF2 search for a saddle and its ends in our DFT code, with the learned potential PET-MAD choosing the steps (113 atoms): 3,688 s on 16 vCPUs (AMD EPYC).", "r²SCAN+rVV10 single point on a slab in our DFT code, with a search for lower electronic states, 2 runs (104 to 113 atoms): 232 to 295 s each on 16 vCPUs (AMD EPYC, Intel Xeon).", "optB88-vdW single point on a slab in our DFT code, with a search for lower electronic states, 2 runs (104 to 113 atoms): 88 to 113 s each on 16 vCPUs (AMD EPYC).", "RPBE single point on a slab in our DFT code, with a search for lower electronic states, 2 runs (104 to 113 atoms): 60 to 71 s each on 16 vCPUs (AMD EPYC, Intel Xeon).", "rev-vdW-DF2 force constants of an adsorbate by finite differences in our DFT code, 2 runs (113 atoms): 518 to 558 s each on 16 vCPUs (AMD EPYC, Intel Xeon)."]}